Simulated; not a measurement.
{"step": "C2H2* → 2 CH*", "face": "C49-TiSi₂(021)", "about": "Part of a network of reactions for the thermal atomic layer deposition of TiSi2 on itself. The slab was cut from the crystal at rev-vdW-DF2's lattice (a = 3.537, b = 13.585, c = 3.572 Å), and is 8.6 Å thick, with its lowest 56% of atoms held and Si outermost. In rev-vdW-DF2 it had the lowest surface energy, by only 0.1%, of 34 endings of 9 low-index faces that aren't polar, each in its smallest cell, at chemical potentials midway between those of the film's equilibria with its two neighbouring solids. In rev-vdW-DF2's tests of this slab with Cl, CO and an adatom, a finer k-mesh than the energies' moved an energy of adsorption by up to 0.010 eV (0.7%), a wider cell (where the site was the same) by 0.01 eV (0.8%), and more held layers by 0.04 eV (3.3%), where the percentages are of those energies' mean size. By rev-vdW-DF2's static energies this ending would take up more Si even at the film's Si-poor limit, so a lone fragment here binds to a face that would probably be partly covered. The solid TiSi2 of a cycle's reactions is the usual form, against which this one's static energy is -0.015 eV an atom in rev-vdW-DF2. The film is taken to be this form of the crystal, though it may grow in another, or be amorphous.", "method": "Plane-wave PAW DFT in our DFT code. rev-vdW-DF2 made the structures and vibrations, from starts that learned potentials proposed, and r²SCAN+rVV10, optB88-vdW and RPBE are single points on those structures. optB88-vdW is close kin to rev-vdW-DF2, so their agreement shows little, and RPBE has no dispersion, so it binds large fragments too weakly. A star marks what is adsorbed. Each fragment is alone in its cell on a clean face, where a film that grows is crowded and rough. Energies are electronic, with no zero-point energy unless they say so. The slab is Ti30Si60, with its lowest 50 atoms held, in a cell of 1.36 nm² by 22.5 Å, with a dipole correction. Its k-mesh is 2×2 shifted for structures and 3×3 for energies, which are extrapolated from a Gaussian smearing of 0.2 eV. Each energy had a search for lower electronic states. rev-vdW-DF2's also tested for a magnet, and the other methods have spin only where it found one. Wavenumbers are with the slab held still, so by the reduced mass the stretch of a bond to one of its atoms is too low, by up to about half where that atom is much the lighter. Reactants and products are each at their lowest found, and apart, from runs that aren't among those timed here. Free molecules and solids were relaxed in rev-vdW-DF2 too, in cells and meshes of their own, and each method has one cutoff for them and the slab. Atoms count as bonded within 1.22 times the sum of their covalent radii plus 0.1 Å, and hollows of different stacking aren't told apart.", "search": "The learned potential PET-MAD began 18 scans and 40 guesses with the bonds half made, and refined the lowest, which it also tried at 24 other places. Another learned potential climbed from 32 copies of the lowest tops. DFT tried 2 of the lowest paths, and a lower one may exist. Moves between sites and conformers are taken to be faster than the step. One calculator jumped between all these structures, which is the likely cause of any warning on its trajectory's energy.", "known_errors": ["Against 15 barriers of small molecules on Ru, Rh, Ir and NiAl, derived from measurements (three are those of functionals that match molecular beams, one of them RPBE), the mean absolute error was 0.41 eV (46% of the mean size) in rev-vdW-DF2, 0.50 (55%) in r²SCAN+rVV10, 0.35 (39%) in optB88-vdW and 0.16 (18%) in RPBE. On average rev-vdW-DF2 put the 7 from the gas 0.56 eV (77%) too low, the 5 splittings on the surface 0.29 eV (31%) too low and the 3 recombinations 0.28 eV (22%) too high. In rev-vdW-DF2, 29 differences between them of over 0.2 eV (0.87 on average) were 58% off, and 86% had the right sign. So rev-vdW-DF2 missed our pass mark (0.2 eV and 25%, with differences under 50% off and 85% right in sign). RPBE met it. Trends between faces are barely tested. No measured case had a halogen, a precursor or a large ligand, or was on Mo or a silicide.", "A random 162 steps were searched again on PET-MAD alone, about three times as hard and from another seed. In rev-vdW-DF2 its top was over 0.1 eV lower (about 14% of a typical barrier) in 24, and that much higher in 11. Only 10 of the lower ones were converged saddles that lead to the products, and those were at most 0.5 eV lower.", "As a test of the program alone, VASP made r²SCAN+rVV10 single points on the same structures for 1099 steps of smaller fragments without spin. Its barriers differed from our DFT code's by a mean 0.004 eV (0.6% of their mean size), and by at most 0.03."], "outcome": "The top is a saddle that was converged on DFT's forces, with a negative curvature along its mode. DFT relaxations from its two sides gave the structures before and after it. Those could stop at 0.05 eV/Å, so either may be a shelf and no true minimum.", "top_above_the_reactants_eV": {"rev-vdW-DF2": 0.68, "r²SCAN+rVV10": 0.7, "optB88-vdW": 0.75, "RPBE": 0.77, "range": "0.09 eV, 12% of their mean size (0.07 eV without RPBE)"}, "top_above_the_free_molecule_eV": {"rev-vdW-DF2": -1.73, "r²SCAN+rVV10": -1.92, "optB88-vdW": -1.59, "RPBE": -0.99, "range": "0.93 eV, 60% of their mean size (0.33 eV without RPBE)", "signs": "agree"}, "reaction_energy_eV": {"rev-vdW-DF2": -0.75, "r²SCAN+rVV10": -0.95, "optB88-vdW": -0.75, "RPBE": -0.67, "range": "0.28 eV, 36% of their mean size (0.20 eV without RPBE)", "signs": "agree"}, "rates": {"about": "By transition-state theory, at kT/h over the highest in free energy of the top and the two sides, with no tunnelling, diffusion or count of equivalent paths. Where two fragments meet, a constant is per site, and is to be multiplied by both coverages. The adsorbate's atoms vibrate harmonically on a rigid slab, with imaginary modes and those under 50 cm⁻¹ raised to that, which understates the entropy of what is loosely bound.", "°C": [200, 300, 400], "forward": {"rev-vdW-DF2_zero_point_change_to_the_top_eV": -0.1, "rev-vdW-DF2_prefactor_over_the_top_at_300_°C_per_s": "8.4e+12", "log10_rate_constant_per_s": {"rev-vdW-DF2": [6.6, 7.8, 8.6], "r²SCAN+rVV10": [6.5, 7.6, 8.5], "optB88-vdW": [5.9, 7.2, 8.1], "RPBE": [5.6, 7.0, 7.9], "range": [1.0, 0.8, 0.7], "range_without_RPBE": [0.7, 0.6, 0.5]}}, "backward": {"rev-vdW-DF2_zero_point_change_to_the_top_eV": -0.01, "rev-vdW-DF2_prefactor_over_the_top_at_300_°C_per_s": "4.0e+12", "log10_rate_constant_per_s": {"rev-vdW-DF2": [-2.7, 0.0, 1.9], "r²SCAN+rVV10": [-4.9, -1.8, 0.4], "optB88-vdW": [-3.3, -0.5, 1.5], "RPBE": [-2.7, 0.0, 1.9], "range": [2.2, 1.8, 1.5], "range_without_RPBE": [2.2, 1.8, 1.5]}}, "from_the_gas": {"about": "Of an ideal gas that is trapped at every collision, and then either leaves or takes this step, on 15 sites a nm².", "collisions_per_site_and_s_at_10_Pa": [16000.0, 14000.0, 13000.0], "log10_chance_per_collision": {"rev-vdW-DF2": [0.0, 0.0, 0.0], "r²SCAN+rVV10": [0.0, 0.0, 0.0], "optB88-vdW": [0.0, 0.0, 0.0], "RPBE": [0.0, 0.0, 0.0], "range": [0.0, 0.0, 0.0], "range_without_RPBE": [0.0, 0.0, 0.0]}}}, "in_rev-vdW-DF2": {"apart": {"C2H2*": "C to 1 Si and 1 Ti (×2)", "CH*": "C to 2 Si and 2 Ti"}, "along_the_path": {"before": {"eV_against_the_top_on_the_structures_mesh": -0.59, "parting_C1–C3_Å": 1.39, "bonded": "C to 1 Si and 1 Ti (×2)"}, "top": {"eV_against_the_top_on_the_structures_mesh": 0.0, "parting_C1–C3_Å": 1.89, "bonded": "C to 2 Si and 1 Ti (×2)"}, "after": {"eV_against_the_top_on_the_structures_mesh": -1.5, "parting_C1–C3_Å": 3.54, "bonded": "C to 2 Si and 2 Ti (×2)"}}, "at_the_top": {"bonds_to_the_slab_Å": {"C1–Si(s)": [1.96, 2.01], "C1–Ti(s)": [2.15], "C3–Si(s)": [1.96, 2.01], "C3–Ti(s)": [2.15]}, "own_bonds_Å": {"C1–H2": 1.1, "C1–C3": 1.89, "C3–H4": 1.1}, "bader_charge_e": -2.46, "bader_charges_e": {"C1": -1.33, "H2": 0.1, "C3": -1.33, "H4": 0.1}, "work_function_eV": {"clean": 4.95, "with_it": 4.55}, "d_band_centre_of_the_bonded_atoms_when_clean_eV": 1.01, "largest_move_of_a_slab_atom_Å": 0.15, "wavenumbers_cm-1": "453i 278 439 472 517 572 731 762 860 886 3034 3047", "structure_Å": "C1 0.00 0.00 0.53; H2 -0.06 0.17 1.61; C3 1.43 -1.24 0.53; H4 1.61 -1.27 1.61; Ti(s) 0.53 -0.83 -1.38; Si(s) 0.39 1.73 -0.30; Si(s) -1.73 -0.91 0.08; Si(s) 3.09 -0.61 -0.30; Si(s) 0.76 -3.08 0.08"}}, "notes": ["No barrier was sought between the gas and its adsorbed state."], "run_times": ["a search for a fragment's poses with the learned potential PET-MAD (94 atoms): 166 s on 16 vCPUs (AMD EPYC).", "a search for a step's saddles with the learned potential PET-MAD (94 atoms): 738 s on 16 vCPUs (AMD EPYC).", "rev-vdW-DF2 search for a saddle and its ends in our DFT code, with the learned potential PET-MAD choosing the steps (94 atoms): 1,043 s on 16 vCPUs (AMD EPYC).", "rev-vdW-DF2 relaxation of a slab in our DFT code (90 atoms): 52 s on 16 vCPUs (Intel Xeon).", "rev-vdW-DF2 single point on a slab in our DFT code, with a search for lower electronic states, 3 runs (90 to 94 atoms): 19 to 608 s each on 16 vCPUs (AMD EPYC).", "r²SCAN+rVV10 single point on a slab in our DFT code, with a search for lower electronic states, 2 runs (90 to 94 atoms): 239 to 285 s each on 16 vCPUs (AMD EPYC, Intel Xeon).", "optB88-vdW single point on a slab in our DFT code, with a search for lower electronic states, 2 runs (90 to 94 atoms): 46 to 62 s each on 16 vCPUs (AMD EPYC, Intel Xeon).", "RPBE single point on a slab in our DFT code, with a search for lower electronic states, 2 runs (90 to 94 atoms): 59 to 118 s each on 16 vCPUs (Intel Xeon).", "searches for saddles and their ends with a learned potential, and not DFT (94 atoms): 15 s on one shared H100.", "rev-vdW-DF2 force constants of an adsorbate by finite differences in our DFT code (94 atoms): 415 s on 16 vCPUs (AMD EPYC)."]}